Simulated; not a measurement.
{"formula": "Co3Pt", "space_group": "Cmmm", "property": "optical response and colour of a metal", "method": {"name": "r²SCAN", "program": "dft", "known_error": "In our tests on 21 metals, its reflectance near 633 nm missed the measured one by 4 percentage points in the median, but by 19 to 28 in copper, TiN and AuAl₂, and in an earlier test by 38 in VN."}, "notes": ["The spectrum is that of independent particles, without local fields or spin–orbit coupling. The free electrons' damping isn't calculated, but taken as 0.1 eV. The transitions between bands are smeared by 0.1 eV, and their lifetimes, which would smooth peaks and dips, are left out.", "A reflectance is a flat surface's at normal incidence, and the colour is that of its mirror reflection in daylight. They and ε are means over polarisations. The film is free-standing and has that mean ε, and the sunlight is AM1.5G. The sphere is far smaller than the wavelength, and a value for a range is a mean over photon energy.", "These are the figures of the magnetic order that is given, and can change much with that order. The plasma energy and colour can be far off if the moments are false.", "The lowest plasmon is taken as the first energy at which ε₁ rises through zero with an ε₂ under 2, or under 5 if that zero is sharp. The strongest peak of energy loss can lie far higher. Over 8 eV ε₁ often grazes zero, so the plasmon can be many eV wide, and another zero could have counted. Its energy hasn't been tested against measurement.", "The remaining notes are on the crystal's structure and ground state.", "r²SCAN puts the magnetic metals Cr, Fe and Co too low in energy beside many of their compounds, so one that has been made can seem unstable, most of all where that element is among its competing phases.", "r²SCAN can give a metal moments that are too large, or that the real one lacks, and can choose the wrong order."], "caution": "The crystal's structure or ground state is in some doubt; see the notes after the results.", "values": {"unscreened_plasma_energy_of_free_electrons_eV": 6.39, "least_unscreened_plasma_energy_over_polarisations_eV": 5.98, "polarisation_of_plasmon_and_onset": "along c", "lowest_plasmon_eV": 23.48, "interband_onset_eV": null, "reflectance_percent": {"450 nm": 63, "550 nm": 62, "633 nm": 63, "650 nm": 64}, "permittivity_at_633_nm": {"ε1": -8.1, "ε2": 23}, "interband_ε2": {"0.5 eV": 100, "0.75 eV": 50, "1 eV": 37, "1.25 eV": 33, "1.5 eV": 26, "2 eV": 22, "3 eV": 16, "5 eV": 6.1}, "plasmonic_quality_−ε1/ε2_at_633_nm": 0.35, "colour_CIELAB": {"L*": 83, "a*": 1, "b*": -1, "C*": 1}, "sunlight_absorbed_by_an_opaque_piece_percent": 30, "daylight_through_a_10_nm_film_percent": 18, "width_of_hyperbolic_range_eV": 0.0, "absorption_of_a_small_sphere_in_water_um2_per_um3": {"400 to 700 nm": 12, "700 to 1350 nm": 3.8}, "mean_interband_ε2_from_800_to_2500_nm": 44}, "structure": {"cell": {"a": 5.221, "b": 7.1, "c": 2.646}, "sites": [["Co", "2a", 0, 0, 0], ["Co", "4f", 0.25, 0.25, 0.5], ["Pt", "2b", 0.5, 0, 0]], "relaxed_in": "r²SCAN", "starting_structure": "a calculated one from the Alexandria database"}, "ground_state": {"method": "r²SCAN", "program": "dft", "energy_above_hull_meV_per_atom": 96, "magnetic_order": "ferromagnetic"}, "notes_on_the_results": {"notes": ["The free electrons' plasma energy is 6.39 eV (6.0 along a, 6.5 along b and 6.7 along c). The plasmon is given for light polarised along c, where the crystal conducts best. That polarisation's ε₁ first rises through zero at 10.61 eV, but with an ε₂ of 2.4 that is too damped to count as a plasmon. With such a loss a zero counts only if its width is under a fifth of its energy, and this one's width is 7.35 eV. The lowest zero that is sharp, or has little loss, is the plasmon at 23.48 eV.", "For light polarised along c, the ε₂ of the transitions between bands is already over 1 at 0.3 eV, the lowest energy that is looked at, so no onset is given. A clear window, in which it stays under 1 just above the plasmon, is looked for only where the plasmon lies under 5 eV.", "At 633 nm, depending on the polarisation, it reflects 64% along a, 62% along b and 63% along c, a contrast of 2 points.", "The absorption of a small sphere of it in water has no strong, clear peak between 0.5 and 5 eV, but rises to 86 μm² per μm³ by 5 eV. The sphere's plasmon needs ε₁ near −3.5 and a small ε₂.", "From 7.55 eV to 7.82 eV, ε₁ is negative for one polarisation and positive for another. But to count as hyperbolic it has to be larger in size than ε₂ in both, and no such range is 0.05 eV wide. Within that stretch it comes nearest at 7.68 eV, where ε is −0.35 + 3.7i along a, 0.17 + 3.7i along b and −0.30 + 3.8i along c.", "The remaining notes are on the crystal's structure and ground state.", "The crystal lies 96 meV per atom above another structure of this formula, one from the Materials Project in space group P6_3/mmc."]}, "run_times": {"this_property": ["r²SCAN single point with independent-particle optics (4 atoms, 4,394 k-points, 76 bands, k·p interpolation between the k-points, spin-polarised): 2.0 min on 16 vCPUs (Intel Xeon)."]}}